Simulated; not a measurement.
{"property": "migration barrier, by several methods", "host": "ZnTe", "host_structure": "zinc-blende", "defect": "interstitial N", "charge": -1, "unpaired_electrons": 0, "definition": "The highest point of the lowest path that was found on which the guest can travel without end in at least one direction, counted from the defect's lowest form (a form is a relaxed local minimum), at a fixed charge and spin. As for diffusion in equilibrium, the path needn't pass through that form, though a guest that starts there has to get out of it first. The guest may take a host atom's site while that atom stays beside it (within 3.3 Å for the lowest form, unless the path has a lower one, and about 4.7 Å on the way, or 0.3 Å more in the larger cell). It leaves out the energy to form the defect, and any trapping at others. That path is r²SCAN's, for travel in all three dimensions. A rough first look in r²SCAN tried the charges +3, +1, 0 and −1. This one was taken as the lowest of those over part of the gap. It needn't be the stable one at a given Fermi level.", "in_every_method": "The structures are r²SCAN's, in fixed supercells on the host's r²SCAN lattice, and the other methods' values are at those. A method shares the doubts of those that it builds on. There is no zero-point, thermal or spin–orbit term, and the two functionals have no added dispersion term. The values are for supercells with no spin polarisation, and a state with opposite moments on two parts of the defect can be lower. A charged cell has a uniform background, and no correction, which would nearly cancel in a barrier.", "check_against_measurements": "Only the two functionals were set against measurements of anything like this defect. The search can miss a lower form or path, which no later method would mend, and a measured barrier can include trapping or be along a harder direction.", "methods": [{"method": "r²SCAN", "program": "dft", "how": "Plane-wave PAW DFT, on the host's r²SCAN lattice, with the supercell fixed and all atoms free. Forms were relaxed from many starts and joined by climbing-image elastic bands, in r²SCAN at 420 eV, in 64 sites with 2×2×2 k-points. The search then went on from its low forms and hops in 128 sites with one mean-value k-point. In all it took 107 relaxations and 86 bands in r²SCAN. r²SCAN's barrier is from single points on the deciding structures, at 520 eV with 2×2×2 k-points. Those runs were made earlier, and aren't among the times below.", "known_error": "It missed 10 loosely measured barriers of interstitials, most in nitrides, by 0.43 eV on average (at worst 1.15 too low).", "doubts": ["Some of these results are doubtful; see the notes after them."], "barrier_eV": 0.8, "notes_on_the_results": {"doubts": ["The final single points moved r²SCAN's barrier by +0.13 eV, so it depends on the k-points, or on which electronic state a run finds."]}}, {"method": "HSE06", "program": "dft", "how": "r²SCAN's value, plus the change from r²SCAN to HSE06 in self-consistent single points, in 64 sites at 520 eV with 2×2×2 k-points.", "known_error": "With its own structures it did about as well as r²SCAN on those.", "barrier_eV": 0.91}, {"method": "RPA+ on r²SCAN's orbitals", "program": "dft", "how": "r²SCAN's value, plus the change from r²SCAN to exact exchange with random-phase correlation and a local short-range correction, evaluated once on r²SCAN's orbitals. That is for the whole cell of 64 sites at 500 eV, without the cores' correlation, at the one k-point (½, ½, 0).", "known_error": "It wasn't checked on this sort of defect, and was no nearer than r²SCAN to other guests' measured barriers. Another k-point moved its change by up to 0.24 eV in a test with a small gap, and by 0.03 or less in four others.", "barrier_eV": 0.8, "each_run_with_its_scf": ["43.3 minutes on 32 vCPUs, with 30 GiB", "39.9 minutes on 32 vCPUs, with 30 GiB"]}, {"method": "RPA+ on HSE06's orbitals", "program": "dft", "how": "HSE06's value, plus the change from HSE06 to exact exchange with random-phase correlation and a local short-range correction, evaluated once on HSE06's orbitals. That is for the whole cell of 64 sites at 500 eV, without the cores' correlation, at the one k-point (½, ½, 0).", "known_error": "It wasn't checked on this sort of defect, and was no nearer than r²SCAN to other guests' measured barriers. Other k-points moved its change by up to 0.05 eV in five hops in Si and Ge.", "barrier_eV": 0.81, "each_run_with_its_scf": ["61.3 minutes on 32 vCPUs, with 38 GiB", "58.2 minutes on 32 vCPUs, with 38 GiB"]}, {"method": "CCSD(T) embedded in RPA+", "program": "dft", "how": "The value in RPA+ on HSE06's orbitals, plus the change when coupled cluster with singles, doubles and perturbative triples replaces it for 62 electrons on and around 1 N, 2 Zn and 2 Te, in the same cell and at the same k-point. It keeps about 8 to 11 virtual natural orbitals for each occupied one, with an MP2 correction for more. The rest of the crystal stays in RPA+.", "known_error": "It wasn't checked on this sort of defect, and was no nearer than r²SCAN to other guests' measured barriers. A larger region or more virtual orbitals moved it by up to 0.03 eV in five simple closed-shell hops.", "barrier_eV": 0.86, "each_run_with_its_scf_and_rpa": ["63.8 minutes on 60 vCPUs, with 51 GiB", "126.5 minutes on 60 vCPUs, with 51 GiB"]}], "warnings_in_those_runs": {"correlation_precision": "With these settings, the correlated method runs partly below double precision."}, "structures": {"about": "r²SCAN's places in the smaller cell, in Å, of the atoms near the change, at the minimum and then at the saddle, where like atoms are paired by nearness. The saddle needn't lie beside the minimum, so the arrows needn't show a single hop, and an atom's periodic image may be nearer to the guest than the place that is shown. A star marks CCSD(T)'s region.", "unit_cell_ang": [[6.114, 0.0, 0.0], [0.0, 6.114, 0.0], [0.0, 0.0, 6.114]], "supercell_ang": [[0.0, 0.0, 12.228], [12.228, 0.0, 0.0], [0.0, 12.228, 0.0]], "atoms": ["N* 0.00 0.00 0.00 → 0.04 0.44 0.75", "Zn* -0.88 0.99 -1.33 → -0.72 0.97 -0.95", "Zn* 1.51 0.42 1.03 → 1.89 0.21 0.91", "Te* -0.29 -1.83 -0.78 → -0.15 -1.61 -0.66", "Te* 0.07 1.93 2.72 → -0.08 1.92 2.61"]}, "run_times": ["r²SCAN single point, in the DFT code, 2 runs (65 atoms): 33 to 34 s each on 16 vCPUs (AMD EPYC).", "HSE06 single point, in the DFT code, 2 runs (65 atoms): 227 to 260 s each on 16 vCPUs (AMD EPYC).", "RPA+ single point on r²SCAN's orbitals, in the DFT code, 2 runs (65 atoms): 2,395 to 2,597 s each on 32 vCPUs (AMD EPYC).", "RPA+ single point on HSE06's orbitals, in the DFT code, 2 runs (65 atoms): 3,495 to 3,680 s each on 32 vCPUs (AMD EPYC).", "CCSD(T) within RPA+ single point on HSE06's orbitals, in the DFT code, with no result, 2 runs (65 atoms): 5,018 to 5,270 s each on 32 vCPUs (AMD EPYC).", "CCSD(T) within RPA+ single point on HSE06's orbitals, in the DFT code, 2 runs (65 atoms): 3,826 to 7,590 s each on 60 vCPUs (AMD EPYC, Intel Xeon)."]}